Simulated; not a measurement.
{"formula": "FeHf8Te6", "space_group": "Pmmn", "property": "band gap", "method": {"name": "HSE06, without phonons or spin–orbit coupling", "program": "dft", "known_error": "In our tests HSE06 gave no result for about one crystal in 500."}, "notes": ["The remaining notes are on the crystal's structure and ground state.", "r²SCAN can give a metal moments that are too large, or that the real one lacks, and can choose the wrong order."], "values": {"band_gap_eV": null}, "structure": {"origin_choice": 2, "cell": {"a": 3.764, "b": 25.982, "c": 7.675}, "sites": [["Fe", "2a", 0.25, 0.25, 0.203], ["Hf", "2a", 0.25, 0.25, 0.5481], ["Hf", "2b", 0.25, 0.75, 0.0678], ["Hf", "4e", 0.25, 0.1516, 0.9455], ["Hf", "4e", 0.25, 0.5522, 0.9393], ["Hf", "4e", 0.25, 0.6838, 0.7363], ["Te", "4e", 0.25, 0.0478, 0.783], ["Te", "4e", 0.25, 0.0948, 0.2988], ["Te", "4e", 0.25, 0.669, 0.3476]], "relaxed_in": "r²SCAN", "starting_structure": "a calculated one from the Materials Project"}, "ground_state": {"method": "r²SCAN", "program": "dft", "energy_above_hull_meV_per_atom": 24, "band_gap_eV": 0.0, "band_gap_with_spin_orbit_eV": 0.0, "magnetic_order": "antiferromagnetic"}, "notes_on_the_results": {"notes": ["HSE06 gave no result. By the plan of the DFT code, the quick way to the hybrid's levels needs more memory than this cell's run had here, and no run with more gave a result. Another build or program may need far less."]}, "run_times": {"this_property": ["The DFT code, check of an input that wasn't run, unfinished: 8 s on 32 vCPUs (Intel Xeon)."]}}